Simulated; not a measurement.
{"formula": "LaPdSnGe", "space_group": "Cmcm", "property": "Mössbauer parameters", "of": {"nucleus": "119Sn"}, "method": {"name": "r²SCAN", "program": "dft", "known_error": "In our tests its isomer shifts missed 27 measured ones by 0.12 mm/s on average, and its splittings were typically a quarter off, and too large for tin(II)."}, "notes": ["The parameters are for atoms at rest. Velocities are for the γ ray of 23.87 keV. The splitting has the sign of eQVzz, for the excited level's tabulated quadrupole moment Q of −132 mb (Stone, IAEA, INDC(NDS)-0833, 2021).", "The isomer shift is against CaSnO₃ or SnO₂, from the density at the nucleus by a straight line that is fitted to the measured shifts of 27 sites. How well it ranks similar crystals hasn't been tested.", "Spin–orbit coupling is left out, which can move the gradients at and beside Sn. In our tests it moved some heavy elements' by next to nothing, and Bi's in Bi₂Se₃ by over half."], "structure": {"cell": {"a": 4.501, "b": 18.257, "c": 4.574}, "sites": [["La", "4c", 0, 0.12, 0.25], ["Pd", "4c", 0, 0.3118, 0.25], ["Sn", "4c", 0, 0.4554, 0.25], ["Ge", "4c", 0, 0.7485, 0.25]], "relaxed_in": "r²SCAN", "starting_structure": "a calculated one from the Open Quantum Materials Database"}, "values": {"sites": {"Sn": {"isomer_shift_mm_per_s": 1.91, "quadrupole_splitting_mm_per_s": -0.67, "Vzz_1e21_V_per_m2": 8.02, "asymmetry": 0.2, "Vzz_axis": "along c"}}}, "ground_state": {"method": "r²SCAN", "program": "dft", "energy_above_hull_meV_per_atom": 17, "magnetic_order": "none"}, "notes_on_the_results": {"notes": ["By Löwdin's projections, Sn's valence shell holds 1.36 s and 2.88 p electrons, of which the p orbital along the axis of Vzz holds 0.85 electrons, and the two across it 1.01 each on average. These counts move charge from anions to cations, so they compare only between sites with like neighbours, and to about 0.03 electron. In our tests an imbalance of under 0.2 electron followed the gradient poorly. In a few test crystals an s electron was worth about +3.6 mm/s of shift, and a p electron −0.4."]}, "run_times": {"this_property": ["r²SCAN single point with electric field gradients, 2 runs (8 atoms): 14 s (1,050 k-points) and 26 s (2,160 k-points) on 16 vCPUs (AMD EPYC).", "r²SCAN single point (8 atoms, 560 k-points): 43 s on 4 vCPUs (AMD EPYC).", "Together these used 14 vCPU-minutes."]}}